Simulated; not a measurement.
{"formula": "CsZnPO4", "space_group": "Pna2_1", "property": "Raman spectrum", "method": {"name": "harmonic modes at Γ, from force constants, Born charges and Raman tensors by perturbation theory in r²SCAN, with Placzek's formula for a powder's areas at 532 nm and 300 K, off resonance", "program": "The DFT code, with our own scripts for the modes, their symmetries and their areas", "known_error": "In our tests on 40 insulators, half of 110 measured Raman lines were met within 1.4%, and nine in ten within 7%; none of those crystals had an imaginary mode at Γ."}, "notes": ["Strongest means of largest area. Widths aren't calculated, and a narrow line may stand taller.", "A mode whose frequency is imaginary or zero has no Raman strength.", "Only a few kinds of bond are examined in naming a mode's motion, so it may also stretch others.", "A negative frequency is an imaginary one.", "The remaining notes are on the crystal's structure and ground state.", "The gap in r²SCAN is typically 20 to 30% too narrow, by our tests."], "caution": "Some of these results are doubtful; see the notes after them.", "values": {"lines_allowed_by_symmetry": 81, "strongest_line_cm-1": null, "strongest_line_percent_of_area": null, "strongest_line_efficiency_1e-9_per_cm_per_sr": null, "total_efficiency_1e-9_per_cm_per_sr": null, "lines": [{"frequency_cm-1": -30, "symmetry": "A2", "area_percent_of_strongest": null, "kinetic_energy_and_motion": "O 58%, Cs 31%"}, {"frequency_cm-1": 37, "symmetry": "A1", "area_percent_of_strongest": null, "kinetic_energy_and_motion": "O 47%, Zn 25%, Cs 21%"}, {"frequency_cm-1": 47, "symmetry": "B1", "area_percent_of_strongest": null, "kinetic_energy_and_motion": "Cs 91%"}, {"frequency_cm-1": 48, "symmetry": "B2", "area_percent_of_strongest": null, "kinetic_energy_and_motion": "Cs 66%, O 24%"}, {"frequency_cm-1": 51, "symmetry": "A1", "area_percent_of_strongest": null, "kinetic_energy_and_motion": "Cs 88%"}, {"frequency_cm-1": 55, "symmetry": "B1", "area_percent_of_strongest": null, "kinetic_energy_and_motion": "Cs 84%"}, {"frequency_cm-1": 58, "symmetry": "B1", "area_percent_of_strongest": null, "kinetic_energy_and_motion": "O 52%, Cs 21%, Zn 20%"}, {"frequency_cm-1": 58, "symmetry": "A2", "area_percent_of_strongest": null, "kinetic_energy_and_motion": "Cs 88%"}, {"frequency_cm-1": 60, "symmetry": "A1", "area_percent_of_strongest": null, "kinetic_energy_and_motion": "Cs 80%"}, {"frequency_cm-1": 62, "symmetry": "B2", "area_percent_of_strongest": null, "kinetic_energy_and_motion": "O 52%, Zn 29%"}, {"frequency_cm-1": 67, "symmetry": "B2", "area_percent_of_strongest": null, "kinetic_energy_and_motion": "Cs 77%"}, {"frequency_cm-1": 68, "symmetry": "A2", "area_percent_of_strongest": null, "kinetic_energy_and_motion": "Cs 64%, O 27%"}, {"frequency_cm-1": 70, "symmetry": "A2", "area_percent_of_strongest": null, "kinetic_energy_and_motion": "Cs 95%"}, {"frequency_cm-1": 77, "symmetry": "B2", "area_percent_of_strongest": null, "kinetic_energy_and_motion": "Cs 66%, Zn 15%"}, {"frequency_cm-1": 80, "symmetry": "A1", "area_percent_of_strongest": null, "kinetic_energy_and_motion": "Cs 44%, O 26%, Zn 21%"}, {"frequency_cm-1": 81, "symmetry": "A2", "area_percent_of_strongest": null, "kinetic_energy_and_motion": "O 42%, Zn 36%"}, {"frequency_cm-1": 85, "symmetry": "B1", "area_percent_of_strongest": null, "kinetic_energy_and_motion": "O 38%, Cs 37%, Zn 19%"}, {"frequency_cm-1": 92, "symmetry": "B2", "area_percent_of_strongest": null, "kinetic_energy_and_motion": "O 59%, Zn 20%, Cs 19%"}, {"frequency_cm-1": 103, "symmetry": "A1", "area_percent_of_strongest": null, "kinetic_energy_and_motion": "Zn 54%, O 30%"}, {"frequency_cm-1": 104, "symmetry": "B1", "area_percent_of_strongest": null, "kinetic_energy_and_motion": "O 44%, Zn 39%"}, {"frequency_cm-1": 115, "symmetry": "B2", "area_percent_of_strongest": null, "kinetic_energy_and_motion": "O 48%, Zn 26%, P 15%"}, {"frequency_cm-1": 116, "symmetry": "A1", "area_percent_of_strongest": null, "kinetic_energy_and_motion": "O 75%"}, {"frequency_cm-1": 125, "symmetry": "B2", "area_percent_of_strongest": null, "kinetic_energy_and_motion": "O 71%"}, {"frequency_cm-1": 125, "symmetry": "A2", "area_percent_of_strongest": null, "kinetic_energy_and_motion": "O 79%; turns PO₄ groups"}, {"frequency_cm-1": 128, "symmetry": "A1", "area_percent_of_strongest": null, "kinetic_energy_and_motion": "O 82%; turns PO₄ groups"}, {"frequency_cm-1": 134, "symmetry": "B1", "area_percent_of_strongest": null, "kinetic_energy_and_motion": "O 69%"}, {"frequency_cm-1": 138, "symmetry": "A2", "area_percent_of_strongest": null, "kinetic_energy_and_motion": "Zn 53%, O 37%"}, {"frequency_cm-1": 153, "symmetry": "A2", "area_percent_of_strongest": null, "kinetic_energy_and_motion": "Zn 50%, O 32%, P 18%"}, {"frequency_cm-1": 155, "symmetry": "B1", "area_percent_of_strongest": null, "kinetic_energy_and_motion": "O 45%, Zn 45%"}, {"frequency_cm-1": 203, "symmetry": "B1", "area_percent_of_strongest": null, "kinetic_energy_and_motion": "O 67%, Zn 20%"}, {"frequency_cm-1": 206, "symmetry": "B2", "area_percent_of_strongest": null, "kinetic_energy_and_motion": "O 57%, Zn 37%"}, {"frequency_cm-1": 222, "symmetry": "A1", "area_percent_of_strongest": null, "kinetic_energy_and_motion": "Zn 58%, O 38%"}, {"frequency_cm-1": 224, "symmetry": "A2", "area_percent_of_strongest": null, "kinetic_energy_and_motion": "O 50%, Zn 40%"}, {"frequency_cm-1": 243, "symmetry": "B2", "area_percent_of_strongest": null, "kinetic_energy_and_motion": "O 66%, Zn 29%"}, {"frequency_cm-1": 245, "symmetry": "B1", "area_percent_of_strongest": null, "kinetic_energy_and_motion": "O 53%, Zn 39%"}, {"frequency_cm-1": 248, "symmetry": "A1", "area_percent_of_strongest": null, "kinetic_energy_and_motion": "O 60%, Zn 33%"}, {"frequency_cm-1": 255, "symmetry": "A2", "area_percent_of_strongest": null, "kinetic_energy_and_motion": "O 54%, Zn 32%"}, {"frequency_cm-1": 274, "symmetry": "B1", "area_percent_of_strongest": null, "kinetic_energy_and_motion": "O 64%, Zn 23%"}, {"frequency_cm-1": 276, "symmetry": "A1", "area_percent_of_strongest": null, "kinetic_energy_and_motion": "O 78%"}, {"frequency_cm-1": 277, "symmetry": "A2", "area_percent_of_strongest": null, "kinetic_energy_and_motion": "O 70%, P 18%"}, {"frequency_cm-1": 279, "symmetry": "A1", "area_percent_of_strongest": null, "kinetic_energy_and_motion": "O 59%, Zn 35%"}, {"frequency_cm-1": 279, "symmetry": "B2", "area_percent_of_strongest": null, "kinetic_energy_and_motion": "O 56%, Zn 38%"}, {"frequency_cm-1": 290, "symmetry": "B2", "area_percent_of_strongest": null, "kinetic_energy_and_motion": "O 53%, Zn 36%"}, {"frequency_cm-1": 293, "symmetry": "A2", "area_percent_of_strongest": null, "kinetic_energy_and_motion": "O 63%, Zn 30%"}, {"frequency_cm-1": 310, "symmetry": "B1", "area_percent_of_strongest": null, "kinetic_energy_and_motion": "O 53%, Zn 38%"}, {"frequency_cm-1": 404, "symmetry": "A1", "area_percent_of_strongest": null, "kinetic_energy_and_motion": "O 90%; bends PO₄ groups"}, {"frequency_cm-1": 405, "symmetry": "A2", "area_percent_of_strongest": null, "kinetic_energy_and_motion": "O 92%; bends PO₄ groups"}, {"frequency_cm-1": 406, "symmetry": "B1", "area_percent_of_strongest": null, "kinetic_energy_and_motion": "O 93%; bends PO₄ groups"}, {"frequency_cm-1": 410, "symmetry": "B2", "area_percent_of_strongest": null, "kinetic_energy_and_motion": "O 91%; bends PO₄ groups"}, {"frequency_cm-1": 438, "symmetry": "A1", "area_percent_of_strongest": null, "kinetic_energy_and_motion": "O 91%; bends PO₄ groups"}, {"frequency_cm-1": 441, "symmetry": "A2", "area_percent_of_strongest": null, "kinetic_energy_and_motion": "O 91%; bends PO₄ groups"}, {"frequency_cm-1": 443, "symmetry": "B1", "area_percent_of_strongest": null, "kinetic_energy_and_motion": "O 90%; bends PO₄ groups"}, {"frequency_cm-1": 450, "symmetry": "B2", "area_percent_of_strongest": null, "kinetic_energy_and_motion": "O 91%; bends PO₄ groups"}, {"frequency_cm-1": 566, "symmetry": "A1", "area_percent_of_strongest": null, "kinetic_energy_and_motion": "O 67%, P 29%; bends PO₄ groups"}, {"frequency_cm-1": 566, "symmetry": "B1", "area_percent_of_strongest": null, "kinetic_energy_and_motion": "O 69%, P 28%; bends PO₄ groups"}, {"frequency_cm-1": 567, "symmetry": "A2", "area_percent_of_strongest": null, "kinetic_energy_and_motion": "O 69%, P 28%; bends PO₄ groups"}, {"frequency_cm-1": 568, "symmetry": "B2", "area_percent_of_strongest": null, "kinetic_energy_and_motion": "O 68%, P 29%; bends PO₄ groups"}, {"frequency_cm-1": 573, "symmetry": "B2", "area_percent_of_strongest": null, "kinetic_energy_and_motion": "O 68%, P 29%; bends PO₄ groups"}, {"frequency_cm-1": 574, "symmetry": "A2", "area_percent_of_strongest": null, "kinetic_energy_and_motion": "O 72%, P 25%; bends PO₄ groups"}, {"frequency_cm-1": 575, "symmetry": "A1", "area_percent_of_strongest": null, "kinetic_energy_and_motion": "O 70%, P 27%; bends PO₄ groups"}, {"frequency_cm-1": 579, "symmetry": "B1", "area_percent_of_strongest": null, "kinetic_energy_and_motion": "O 73%, P 24%; bends PO₄ groups"}, {"frequency_cm-1": 598, "symmetry": "B2", "area_percent_of_strongest": null, "kinetic_energy_and_motion": "O 69%, P 30%; bends PO₄ groups"}, {"frequency_cm-1": 598, "symmetry": "B1", "area_percent_of_strongest": null, "kinetic_energy_and_motion": "O 70%, P 29%; bends PO₄ groups"}, {"frequency_cm-1": 604, "symmetry": "A1", "area_percent_of_strongest": null, "kinetic_energy_and_motion": "O 69%, P 28%; bends PO₄ groups"}, {"frequency_cm-1": 618, "symmetry": "A2", "area_percent_of_strongest": null, "kinetic_energy_and_motion": "O 71%, P 24%; bends PO₄ groups"}, {"frequency_cm-1": 983, "symmetry": "B2", "area_percent_of_strongest": null, "kinetic_energy_and_motion": "O 93%; stretches P–O"}, {"frequency_cm-1": 984, "symmetry": "B1", "area_percent_of_strongest": null, "kinetic_energy_and_motion": "O 93%; stretches P–O"}, {"frequency_cm-1": 984, "symmetry": "A2", "area_percent_of_strongest": null, "kinetic_energy_and_motion": "O 94%; stretches P–O"}, {"frequency_cm-1": 984, "symmetry": "A1", "area_percent_of_strongest": null, "kinetic_energy_and_motion": "O 89%; stretches P–O"}, {"frequency_cm-1": 1001, "symmetry": "B2", "area_percent_of_strongest": null, "kinetic_energy_and_motion": "O 59%, P 41%; stretches P–O antisymmetrically"}, {"frequency_cm-1": 1001, "symmetry": "A1", "area_percent_of_strongest": null, "kinetic_energy_and_motion": "O 59%, P 41%; stretches P–O antisymmetrically"}, {"frequency_cm-1": 1006, "symmetry": "A2", "area_percent_of_strongest": null, "kinetic_energy_and_motion": "O 60%, P 40%; stretches P–O antisymmetrically"}, {"frequency_cm-1": 1011, "symmetry": "B1", "area_percent_of_strongest": null, "kinetic_energy_and_motion": "O 61%, P 39%; stretches P–O antisymmetrically"}, {"frequency_cm-1": 1034, "symmetry": "B2", "area_percent_of_strongest": null, "kinetic_energy_and_motion": "O 66%, P 34%; stretches P–O antisymmetrically"}, {"frequency_cm-1": 1036, "symmetry": "A1", "area_percent_of_strongest": null, "kinetic_energy_and_motion": "O 67%, P 33%; stretches P–O antisymmetrically"}, {"frequency_cm-1": 1054, "symmetry": "B1", "area_percent_of_strongest": null, "kinetic_energy_and_motion": "O 62%, P 38%; stretches P–O antisymmetrically"}, {"frequency_cm-1": 1066, "symmetry": "A2", "area_percent_of_strongest": null, "kinetic_energy_and_motion": "O 64%, P 36%; stretches P–O antisymmetrically"}, {"frequency_cm-1": 1073, "symmetry": "A1", "area_percent_of_strongest": null, "kinetic_energy_and_motion": "O 66%, P 34%; stretches P–O antisymmetrically"}, {"frequency_cm-1": 1128, "symmetry": "A2", "area_percent_of_strongest": null, "kinetic_energy_and_motion": "O 63%, P 37%; stretches P–O antisymmetrically"}, {"frequency_cm-1": 1134, "symmetry": "B1", "area_percent_of_strongest": null, "kinetic_energy_and_motion": "O 65%, P 35%; stretches P–O antisymmetrically"}, {"frequency_cm-1": 1138, "symmetry": "B2", "area_percent_of_strongest": null, "kinetic_energy_and_motion": "O 65%, P 35%; stretches P–O antisymmetrically"}], "optical_modes_by_where_symmetry_allows_them": {"Raman": "21A2", "Raman and infrared": "20A1 + 20B1 + 20B2"}, "mean_electronic_permittivity": 2.59}, "structure": {"cell": {"a": 9.387, "b": 9.269, "c": 5.406}, "sites": [["Cs", "4a", 0.0033, 0.2061, 0], ["Zn", "4a", 0.174, 0.5852, 0.0056], ["P", "4a", 0.1923, 0.4134, 0.5068], ["O", "4a", 0.0306, 0.3928, 0.5098], ["O", "4a", 0.2361, 0.7757, 0.105], ["O", "4a", 0.2362, 0.5411, 0.6743], ["O", "4a", 0.2449, 0.4447, 0.2411]], "relaxed_in": "r²SCAN", "starting_structure": "a calculated one from the Materials Project"}, "ground_state": {"method": "r²SCAN", "program": "dft", "energy_above_hull_meV_per_atom": 0, "magnetic_order": "none"}, "notes_on_the_results": {"notes": ["Its lines under 50 cm⁻¹ aren't counted among the strongest, in the shares or in the efficiencies. They lie close to the laser's own line, and their areas go nearly as the inverse square of an unsure frequency. As calculated, and in percent of the strongest line above 50 cm⁻¹, those areas are 4 at 37, under 1 at 47 and under 1 at 48 cm⁻¹.", "By the unsettled areas, the line of largest area above 50 cm⁻¹, at 276 cm⁻¹ and of symmetry A1, has an efficiency of 22.0 × 10⁻⁹ per cm and steradian, and 19% of the area of all the transverse lines above 50 cm⁻¹. Together, they have 118 × 10⁻⁹ per cm and steradian.", "The line at 984 cm⁻¹ is 82% as strong as the strongest, so a small error could make them change places.", "No strongest line or area counts as a value, since the structure is unstable as calculated.", "In the vibration at 276 cm⁻¹, with the largest move of an atom taken as 0.1 Å, the first-order changes of length include −0.01 to +0.05 Å for Zn–O (1.93 to 1.94 Å long) and −0.07 to +0.03 Å for Cs–O (3.03 to 3.43 Å long, and changing most at 3.09).", "For the three strongest lines above 50 cm⁻¹ by the unsettled areas, the sites with at least 15% of the kinetic energy are: O4 (41%) and O2 (21%) in the A1 line at 276 cm⁻¹; O4 (43%) and O3 (33%) in the A1 line at 984 cm⁻¹; Zn (58%) and O2 (26%) in the A1 line at 222 cm⁻¹. An element's sites are numbered in the structure's order.", "An imaginary frequency means that in r²SCAN the crystal would distort along that vibration. Moving the atoms along the vibration at 30i cm⁻¹ would lower the space group to P2_1.", "Polar modes are given at their transverse frequencies, with only the Raman area that is scattered within about 15 cm⁻¹ of those. Their longitudinal and oblique waves scatter at other frequencies, up to 1165 cm⁻¹, and are left out of the lines, the total and the shares.", "Its harmonic spectrum, by frozen waves, has a mode of 30i cm⁻¹ at Γ, so the crystal may distort at 0 K, and all of this is for the undistorted structure."]}, "run_times": {"this_property": ["r²SCAN DFPT Γ-point phonons, permittivity and Born charges with their ground state (28 atoms, 24 k-points, further k-points of its own for the field's response): 2.7 min on 16 vCPUs (Intel Xeon).", "r²SCAN DFPT Raman tensors and χ⁽²⁾ with their ground state (28 atoms, 12 k-points, 36-point k-mesh for the density and further k-points of its own for the field's response): 74 s on 16 vCPUs (AMD EPYC).", "Together these used 63 vCPU-minutes."]}}